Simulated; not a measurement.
{"film": "Mo", "face": "Mo(111)", "precursor": "MoO2Cl2", "co_reactants": ["SiH4"], "about": "A calculated cycle of thermal atomic layer deposition (ALD), in growth on one face of the film itself, so it says nothing of nucleation on another material. Its values are calculated, and use a measurement only where they say so. The precursor and the process may never have been tried, and volatility wasn't calculated. * marks an adsorbed species, (g) a gas and (s) a solid. Formulas show which atoms are joined, and no multiple bonds.", "caveat": "In rev-vdW-DF2's tests of this slab with Cl, CO and an adatom, a finer k-mesh than the energies' moved an energy of adsorption by up to 0.03 eV (1.5%), a wider cell (where the site was the same) by 0.010 eV (0.6%), and more held layers by 0.06 eV (3.7%), where the percentages are of those energies' mean size.", "series": ["Thermal ALD on Mo(111) with SiH4, in which the metal's precursor changes", "Thermal ALD on Mo(111) from MoO2Cl2, in which the co-reactant changes", "Thermal ALD from MoO2Cl2 and SiH4, in which the film or its face changes"], "conditions": "MoO2Cl2 at 10 Pa for 2 s, then SiH4 at 100 Pa for 10 s, each followed by 5 s in vacuum.", "method": {"slab": "The slab was cut from the crystal at rev-vdW-DF2's lattice (a = 3.149 Å), and is 9.7 Å thick, with its lowest 50% of atoms held. In rev-vdW-DF2 its surface energy is 8% above that of the lowest face that was tried, (110).", "dft": "Plane-wave PAW DFT in our DFT code. Each adsorbed fragment and each step was calculated alone on a slab about 11 to 14 Å wide. Learned potentials proposed poses and paths, and rev-vdW-DF2 gave the structures and the adsorbates' harmonic vibrations. r²SCAN+rVV10, optB88-vdW and RPBE are single points on those. optB88-vdW is close kin to rev-vdW-DF2, so their agreement shows little. RPBE has no dispersion, and can leave a molecule unbound on those structures, which acts as a false barrier to its landing, so its kinetics means little for bulky precursors.", "network": "The steps were listed by rule: the loss of each ligand, the scissions of small fragments, chosen transfers of H and of ligands, and the ways to volatile products. A step outside that list may be faster. A metal complex or silane that any of our cycles doses is taken only in the pose in which it lands, even where a step makes it on the face. Some have a form that is lower by 0.2 to about 2 eV, so such a step can be far too slow.", "rates": "Harmonic transition-state theory, on the adsorbates' own modes less a saddle's lowest, with those under 50 cm⁻¹ raised to that, and ideal gases with their full entropy. There's no tunnelling, and equivalent paths count once. Diffusion and a molecule's landing in its adsorbed state are assumed to have no barrier. An atom joins or leaves a solid, with no barrier, as a bare adatom. On a flat face a lone one usually lies well above the solid, so the last ligand may leave more easily at a real step or island. A metal atom can also do so with one of the face's O, as at a kink, and in a further run with one halogen. Either can give etching, which may or may not be real. Where DFT's layers of a compound film's own elements, or of Al or Zn, gather into islands, atoms also pass straight between those and the solids, which can speed etching as well as growth, though a step's values are a lone adatom's. Other atoms first have to leave theirs.", "simulation": "Our own mean-field rate equations, with 15 sites a nm² and nothing fitted to measurements, ran from the clean face for up to 100 cycles. Residues can go on building up for thousands, so even a growth that isn't marked as still changing may later fall, or stop. By-products never return, one with a metal, Si or B but no C or H leaves no faster than its vapour pressure in that functional allows (where it isn't also a reactant, and the calculated solids and 100 Pa of O2 can make it up; RPBE's is often many powers of ten above the others', and can give false etching), and the face keeps its structure. In a cycle, residues stay on top and block the face, and a solid that their chemical potentials favour is only noted. The precursor was also run by itself, on the steps that all its cycles on this face share, and once more with its metal's carbides, nitrides, oxides and phosphides free to grow and one atomic layer of the film within reach. Any carbon of its own can also become graphite, with no barrier, in a third such run, and in no other. In those three its own O, and its N except on a nitride, are crowded as its other fragments are. No other solid has a surface of its own, so the model can miss the growth of an oxide that ends a real window. The cycles ended sooner only where they repeated exactly, or were very slow to integrate. Any others are marked as still changing if their deposit varied by over 5% plus 0.005 atoms a nm² in the last 30, unless they swing. A swing's mean can depend on the time steps. Si or B that nothing takes up stays adsorbed, so its dose limits itself by assumption. Bare foreign adatoms that are under 1e-20 a site name no solid, unless the face also holds islands of them, or bare carbon chains.", "crowding": "A fragment's binding weakens as in DFT's layers of it, or of one with the same two or more atoms other than H, and steeply beyond the densest, which a small cell can make too sharp for a large ligand. Any other, and NH3, is raised by the layer's spreading pressure times its van der Waals footprint, and if it's volatile by at most its binding. Any attraction in DFT's layers is left out, unless single atoms gather into islands. A gas with a calculated vapour pressure counts as volatile above 1e-4 Pa, a sharp switch that can itself start or stop the growth. Only this cycle's own layers lend their curves, so another cycle on this face may crowd the same fragment differently. A molecule that may lie on top of the layer takes almost no room, so one that evaporates slowly can pile up past a layer. A metal complex's saddle is raised as its reactants are, and any other by the mean of its two sides. There are no hydrogen bonds between unlike species, so NH3 and H2O are hindered too much. In 5678 of our rev-vdW-DF2 calculations of a fragment or a saddle in a layer of another, made after this rule was chosen, the mean rise was 0.52 eV, and 0.80 eV by this rule, whose mean error was 0.50 eV (77% of the rises' mean size). 40% of those layers were of O, CO, Cl or F, and 75% on pure metals. A full layer can jam, since a step's products need their whole size in it, which can give a false lack of growth. Growth can be very sensitive to those sizes: making one residue 7% smaller cut one cycle's a hundredfold, and giving fragments that differ only in H their own sizes, in place of one, moved some onsets by over 200 K, in several functionals alike. The model also assumes that H crowds only H, that bare metal atoms crowd only each other, that a co-reactant's own O, N, halogen, Si, B, Al or Zn species crowd only each other (but for O beside a halide or oxide precursor), and that all the rest crowd each other. In DFT's layers those groups do crowd each other. The assumption stands in for a real layer's defects and for reactions on top of it, so the groups' amounts can add up to more than a real face holds. One further run has a single group. MoO and MoOH take MoO2's curve, scaled by their footprints."}, "checks_against_measurements": ["This model missed our pass mark against published processes (70% of each outcome right, and temperatures within 50 K, better than guessing their median and 75% in order). So did an earlier version, whose cases guided its changes. It ran at its own doses, on flat faces, and is fitted to no case, but wasn't built blind to any. Growth counted, self-limited or not, at any temperature that the paper tried, unless one foreign solid stayed favoured. The figures are rev-vdW-DF2's. Its new cases are too few for a pass. Of 6 processes that grew the metal, it grew it in 3, but all of those are just old cases with one more dose. In 6 that grew an oxide or a nitride, it grew no metal, but nothing else either. For 7 precursors, its temperatures of decomposition were a mean 219 K from the published ones (42% of the absolute temperature; +162 K with its sign), or 120 K (23%; +40 K) if their carbon can become graphite, against 85 K for guessing their median. Many of the published ones are only upper bounds, and one is disputed. On the old cases, which are no test of the changes, it grew the metal in 19 of the 24 that did (RPBE in 4, and rev-vdW-DF2 in 2 if every adsorbate crowds every other), and wrongly in 3 of the 11 that didn't. It was off by 78 K (16%; +58 K) in 18 lowest reported temperatures of growth, against 47 K for guessing, and by 267 K (50%; +255 K) in 8 of decomposition, or 126 K (24%; +37 K) with graphite, against 86 K. Temperatures outside 50 to 650 °C count as those ends, and without graphite 9 of the 15 precursors didn't decompose below 650 °C. Most of the processes that grew the metal burn the ligands of Ru, Rh or Ir, and none confirms the model's growth from a chloride, or of a silicide or an aluminide.", "The model also missed our pass mark on published processes for Co, Cu, Ni, Pt, W and four nitrides, with no silicide or aluminide among them. They were listed beforehand, but the model was then changed after runs on closely related cycles, and a few weren't calculated. In rev-vdW-DF2 it grew the metal in 13 of 15 that did (7 if every adsorbate crowds every other, and 4 in RPBE), though two of those were only a Cu precursor's own decomposition. The count stayed at 13 until more of nitrogen's steps were added, which made it 14, but that came after these results had been seen, so the gain is no test. It grew the metal in just 2 of 12 more that had been set aside as poorer tests. It grew a conducting nitride in 2 of 10 that did, and only from 450 °C. Of 28 that gave an oxide, another nitride or nothing, it wrongly grew the conductor in 11 (4 with that crowding), and nothing in 14. With O₂ or O₃ as the only co-reactant, all 12 processes of Co, Cu, Ni and W really gave oxides, but it gave the metal in 7. It was off by a mean 122 K (23% of the absolute temperature; +89 K with its sign) in 11 lowest reported temperatures of growth, most of all on the nitrides, against 79 K for guessing their median. In 11 temperatures of decomposition, many only bounds and none on Cu or Ni, it was off by 264 K (51%; +264 K), or 135 K (26%; +84 K) with graphite, against 66 K. Those figures count as 650 °C the 2 that didn't grow below that, and the 7 that didn't decompose (1 with graphite).", "Against the tabulated enthalpies of 26 whole reactions of 12 precursors (halides, carbonyls and RuO₄), for each molecule of precursor, the mean absolute error was 1.57 eV (47% of the mean size) in rev-vdW-DF2, 1.59 (47%) in r²SCAN+rVV10, 1.94 (57%) in optB88-vdW and 1.76 (52%) in RPBE. Every one was too far uphill in every method, so the methods' spread doesn't show this error. VASP repeated three of them in all but RPBE, and was a further 0.05 to 0.36 eV uphill (2% to 13% of the error). In rev-vdW-DF2, 93 differences between them of over 0.3 eV (5.1 on average) were 15% off, and 95% had the right sign. So rev-vdW-DF2 missed our pass mark (0.5 eV and 15%). For 3 that burn two precursors' ligands, the mean absolute error was 5.53 eV (8.9% of the mean size) in rev-vdW-DF2, 4.46 (7.1%) in r²SCAN+rVV10, 5.67 (9.1%) in optB88-vdW and 4.88 (7.8%) in RPBE. So rev-vdW-DF2 missed our pass mark (the same).", "Against 15 barriers of small molecules on Ru, Rh, Ir and NiAl, derived from measurements (three are those of functionals that match molecular beams, one of them RPBE), the mean absolute error was 0.41 eV (46% of the mean size) in rev-vdW-DF2, 0.50 (55%) in r²SCAN+rVV10, 0.35 (39%) in optB88-vdW and 0.16 (18%) in RPBE. On average rev-vdW-DF2 put the 7 from the gas 0.56 eV (77%) too low, the 5 splittings on the surface 0.29 eV (31%) too low and the 3 recombinations 0.28 eV (22%) too high. In rev-vdW-DF2, 29 differences between them of over 0.2 eV (0.87 on average) were 58% off, and 86% had the right sign. So rev-vdW-DF2 missed our pass mark (0.2 eV and 25%, with differences under 50% off and 85% right in sign). RPBE met it. Trends between faces are barely tested. No measured case had a halogen, a precursor or a large ligand, or was on Mo or a silicide.", "Against 9 binding energies of H, O and small molecules on Ru, Rh and Ir, derived from measurements, the mean absolute error was 0.33 eV (29% of the mean size) in rev-vdW-DF2, 0.49 (43%) in r²SCAN+rVV10, 0.33 (29%) in optB88-vdW and 0.29 (25%) in RPBE. In rev-vdW-DF2, all of them were too strong. RPBE's error is mostly that of NH₃ and two alkanes, which it binds too weakly or not at all. In rev-vdW-DF2, 7 differences between them of over 0.2 eV (0.61 on average) were 25% off, and 100% had the right sign. So rev-vdW-DF2 missed our pass mark (0.2 eV and 25%, with differences under 50% off and 85% right in sign). Trends between faces are barely tested. No measured case had a halogen, a precursor or a large ligand, or was on Mo or a compound."], "this_network": {"fragments": 46, "steps": {"with a saddle": 47, "with no saddle on their lowest proposed path": 8, "with an estimated top": 10, "dropped, since a fragment of theirs falls apart by itself": 7}, "layers": 10}, "how_steps_are_given": "Each functional's list is the reaction energy and the barrier (electronic, in eV), and log10 of the rate constant per second at 200, 300 and 400 °C. All are for the bare face, and count from reactants that lie apart, so crowding changes them. A rate is the constant times each reactant's coverage, and a landing's is for one site at its dose's pressure. The bonds and the prefactor are rev-vdW-DF2's, and the prefactor goes with the electronic barrier at 300 °C. The lists of fastest steps rank only scissions, chosen transfers and desorption, and not additions or most other reverse steps, which may be faster.", "cycle": {"simulation": "rev-vdW-DF2's at 575 °C", "outcome": "self-limited growth, with solid SiO2 favoured", "its last cycle's balance for each Mo atom, to two figures, without traces but with side reactions, which an endless supply of gas can make huge": "4.5 MoO2Cl2(g) + 4.8 SiH4(g) → Mo(s) + 0.058 MoOCl2(g) + 3.5 MoO2Cl(g) + 2.8 SiCl2(g) + 2 SiO(g) + 9.6 H2(g)", "doubt": "For its gases to leave at 575 °C, the model's crowding has to weaken their binding: MoO2Cl's by at least 3.5 eV and SiO's by at least 1.2 eV. On a real face they may stay, or react in another way.", "route": "One closed route along that cycle's net flows, for one unit of Mo. Others run beside it, so its net reaction needn't be the balance.", "net": {"reaction": "MoO2Cl2(g) + 3 SiH4(g) → Mo(s) + SiCl2(g) + 2 SiO(g) + 6 H2(g)", "electronic energy, and free energy at 200, 300 and 400 °C with each gas at 1 bar, in eV": {"rev-vdW-DF2": [2.92, -0.35, -0.97, -1.6], "r²SCAN+rVV10": [3.91, 0.64, 0.02, -0.61], "optB88-vdW": [3.04, -0.22, -0.84, -1.47], "RPBE": [3.37, 0.11, -0.51, -1.14]}, "agreement": "The functionals disagree on the sign at 300 °C, where they differ by up to 0.99 eV, or 169% of its mean size.", "by_other_methods": {"about": "Enthalpy at 298 K, partly from measurement. The gases and the solid's free atoms are in each method, in Gaussians, with rev-vdW-DF2's vibrations. The atoms condense by their elements' measured enthalpies of sublimation (CRC Handbook, 2000), and a compound forms from its elements in rev-vdW-DF2. It has no spin–orbit coupling, whose lowering of a heavy atom would put deposition further downhill. No rate or simulation uses it. Against the tabulated enthalpies of 12 reductions of gaseous halides and oxides by H₂, the mean absolute error was 0.46 eV (20% of the mean size) in ωB97M-V, 0.55 (23%) in ωB97M(2) and 0.35 (15%) in CCSD(T). So ωB97M-V missed our pass mark (0.5 eV and 15%). On the 26 reactions by which the slabs' methods were checked, the mean absolute error was 0.72 eV (21% of the mean size) in ωB97M-V, 0.85 (25%) in ωB97M(2) and 0.32 (9.4%) in CCSD(T). On the 3 that burn ligands, the mean absolute error was 1.68 eV (2.7% of the mean size) in ωB97M-V, 1.68 (2.7%) in ωB97M(2) and 0.32 (2.1%) in CCSD(T) (on the 1 that gave a value). No scored case had Rh or Ir.", "enthalpy_at_25_°C_eV": {"CCSD(T)": 1.8, "ωB97M-V": 1.19, "ωB97M(2)": 2.22}}}, "doses": [{"dose": "MoO2Cl2", "sum": "MoO2Cl2(g) + 3 Si* → Mo(s) + SiCl2(g) + 2 SiO(g)", "steps": [{"step": "MoO2Cl2(g) → MoO2Cl2*", "rev-vdW-DF2": [-6.17, 0.0, 3.8, 3.7, 3.7], "r²SCAN+rVV10": [-6.83, 0.0, 3.8, 3.7, 3.7], "optB88-vdW": [-6.05, 0.0, 3.8, 3.7, 3.7], "RPBE": [-4.25, 0.0, 3.8, 3.7, 3.7]}, {"step": "MoO2Cl2* → MoO2Cl* + Cl*, with no saddle by assumption", "note": "Many starts of MoO2Cl2* fell apart as they relaxed on the learned potential PET-MAD, so the simulation lets it split and rejoin with no saddle, beside any path that has one. DFT didn't test that.", "reaction_energy_eV": {"rev-vdW-DF2": -0.64, "r²SCAN+rVV10": -0.72, "optB88-vdW": -0.68, "RPBE": -0.75}}, {"step": "MoO2Cl* → MoO2* + Cl*", "rev-vdW-DF2": [-0.06, 0.26, 10.3, 10.8, 11.1], "r²SCAN+rVV10": [-0.07, 0.32, 9.7, 10.2, 10.7], "optB88-vdW": [-0.07, 0.22, 10.6, 11.1, 11.4], "RPBE": [-0.01, 0.18, 11.1, 11.4, 11.7], "bonds_at_the_saddle": "Mo–Cl 3.59 Å", "log10_prefactor": 13.0}, {"step": "MoO2* → MoO* + O*", "rev-vdW-DF2": [0.47, 1.13, 1.3, 3.4, 4.8], "r²SCAN+rVV10": [0.54, 1.25, 0.0, 2.3, 3.9], "optB88-vdW": [0.49, 1.12, 1.4, 3.5, 4.9], "RPBE": [0.42, 0.93, 3.4, 5.1, 6.3], "bonds_at_the_saddle": "Mo–O 2.90 Å", "log10_prefactor": 13.3}, {"step": "MoO* → Mo(s) + O*, as at a kink, with no saddle by assumption", "reaction_energy_eV": {"rev-vdW-DF2": -0.01, "r²SCAN+rVV10": -0.02, "optB88-vdW": 0.01, "RPBE": 0.3}}, {"step": "Si* + O* → SiO*", "times": "2", "rev-vdW-DF2": [0.41, 0.86, 3.9, 5.5, 6.6], "r²SCAN+rVV10": [0.5, 1.0, 2.3, 4.2, 5.5], "optB88-vdW": [0.37, 0.83, 4.2, 5.7, 6.8], "RPBE": [0.2, 0.71, 5.4, 6.7, 7.7], "bonds_at_the_saddle": "O–Si 2.46 Å", "log10_prefactor": 13.0}, {"step": "SiO* → SiO(g)", "times": "2", "rev-vdW-DF2": [4.12, 4.12, -26.8, -19.3, -14.1], "r²SCAN+rVV10": [4.7, 4.7, -33.0, -24.4, -18.4], "optB88-vdW": [3.96, 3.96, -25.1, -17.9, -12.9], "RPBE": [3.64, 3.64, -21.7, -15.0, -10.4], "log10_prefactor": 16.9}, {"step": "Cl* + Si* → SiCl*", "note": "Its lowest proposed path had no saddle. Any further barrier is the height of a pose on that path over the lowest one.", "rev-vdW-DF2": [1.3, 1.3, -0.5, 2.0, 3.8], "r²SCAN+rVV10": [1.49, 1.49, -2.4, 0.4, 2.4], "optB88-vdW": [1.3, 1.3, -0.5, 2.1, 3.8], "RPBE": [1.08, 1.08, 1.9, 4.0, 5.5], "log10_prefactor": 13.5}, {"step": "SiCl* + Cl* → SiCl2*", "note": "In DFT further bonds parted beyond its top.", "rev-vdW-DF2": [1.22, 1.29, -1.7, 0.7, 2.4], "r²SCAN+rVV10": [1.48, 1.59, -4.9, -1.9, 0.2], "optB88-vdW": [1.12, 1.19, -0.6, 1.6, 3.2], "RPBE": [1.3, 1.38, -2.7, -0.1, 1.7], "bonds_at_the_saddle": "Cl–Si 2.75 Å", "log10_prefactor": 12.1}, {"step": "SiCl2* → SiCl2(g)", "rev-vdW-DF2": [3.43, 3.43, -18.8, -12.6, -8.3], "r²SCAN+rVV10": [3.86, 3.86, -23.4, -16.4, -11.6], "optB88-vdW": [3.4, 3.4, -18.6, -12.4, -8.2], "RPBE": [2.62, 2.62, -10.2, -5.5, -2.3], "log10_prefactor": 17.5}]}, {"dose": "SiH4", "sum": "3 SiH4(g) → 6 H2(g) + 3 Si*", "steps": [{"step": "SiH4(g) → SiH4*", "times": "3", "rev-vdW-DF2": [-0.51, 0.0, 5.2, 5.1, 5.1], "r²SCAN+rVV10": [-0.59, 0.0, 5.2, 5.1, 5.1], "optB88-vdW": [-0.49, 0.0, 5.2, 5.1, 5.1], "RPBE": [-0.01, 0.0, 3.5, 3.6, 3.8]}, {"step": "SiH4* → SiH3* + H*, with no saddle by assumption", "times": "3", "note": "Many starts of SiH4* fell apart as they relaxed on the learned potential PET-MAD, so the simulation lets it split and rejoin with no saddle, beside any path that has one. DFT didn't test that.", "reaction_energy_eV": {"rev-vdW-DF2": -2.65, "r²SCAN+rVV10": -3.06, "optB88-vdW": -2.43, "RPBE": -2.51}}, {"step": "SiH3* → SiH2* + H*", "times": "3", "rev-vdW-DF2": [-0.22, 0.26, 10.8, 11.3, 11.6], "r²SCAN+rVV10": [-0.25, 0.26, 10.9, 11.3, 11.6], "optB88-vdW": [-0.22, 0.29, 10.6, 11.0, 11.4], "RPBE": [-0.22, 0.27, 10.7, 11.2, 11.5], "bonds_at_the_saddle": "Si–H 1.83 Å", "log10_prefactor": 13.6}, {"step": "SiH2* → SiH* + H*", "times": "3", "rev-vdW-DF2": [-0.32, 0.11, 12.2, 12.4, 12.5], "r²SCAN+rVV10": [-0.37, 0.09, 12.3, 12.5, 12.6], "optB88-vdW": [-0.32, 0.12, 12.0, 12.2, 12.4], "RPBE": [-0.33, 0.11, 12.1, 12.3, 12.5], "bonds_at_the_saddle": "Si–H 1.82 Å", "log10_prefactor": 13.3}, {"step": "SiH* → Si* + H*", "times": "3", "rev-vdW-DF2": [-0.44, 0.15, 11.8, 12.1, 12.2], "r²SCAN+rVV10": [-0.5, 0.15, 11.8, 12.1, 12.2], "optB88-vdW": [-0.44, 0.16, 11.7, 12.0, 12.2], "RPBE": [-0.44, 0.16, 11.7, 12.0, 12.2], "bonds_at_the_saddle": "Si–H 1.81 Å", "log10_prefactor": 13.4}, {"step": "2 H* → H2*", "times": "6", "rev-vdW-DF2": [0.9, 1.0, 2.9, 4.7, 6.0], "r²SCAN+rVV10": [1.05, 1.12, 1.6, 3.7, 5.1], "optB88-vdW": [0.91, 1.03, 2.6, 4.5, 5.8], "RPBE": [0.9, 1.0, 2.9, 4.7, 6.0], "bonds_at_the_saddle": "H–H 1.21 Å", "log10_prefactor": 13.5}, {"step": "H2* → H2(g)", "times": "6", "rev-vdW-DF2": [0.22, 0.22, 12.4, 12.7, 12.9], "r²SCAN+rVV10": [0.3, 0.3, 11.6, 12.0, 12.3], "optB88-vdW": [0.19, 0.19, 12.8, 13.0, 13.1], "RPBE": [0.03, 0.03, 13.0, 13.1, 13.1], "log10_prefactor": 14.7}]}]}, "competing_reactions": {"fastest_steps_of_each_reactant_and_ligand": {"MoO2Cl2*": [{"step": "MoO2Cl2* → MoO2Cl* + Cl*", "rev-vdW-DF2": [-0.64, 0.1, 12.0, 12.2, 12.3], "r²SCAN+rVV10": [-0.72, 0.13, 11.7, 11.9, 12.1], "optB88-vdW": [-0.68, 0.08, 12.2, 12.3, 12.4], "RPBE": [-0.75, 0.0, 13.0, 13.1, 13.1], "bonds_at_the_saddle": "Mo–Cl 2.88 Å", "log10_prefactor": 13.1}, {"step": "MoO2Cl2* → MoOCl2* + O*", "rev-vdW-DF2": [-0.16, 0.56, 7.3, 8.3, 9.1], "r²SCAN+rVV10": [-0.16, 0.64, 6.5, 7.6, 8.5], "optB88-vdW": [-0.18, 0.5, 7.9, 8.8, 9.5], "RPBE": [-0.22, 0.38, 9.3, 10.0, 10.4], "bonds_at_the_saddle": "Mo–O 2.74 Å", "log10_prefactor": 13.3}, {"step": "MoO2Cl2* + Si* → MoO2Cl* + SiCl*", "rev-vdW-DF2": [0.66, 0.66, 6.9, 8.2, 9.2], "r²SCAN+rVV10": [0.76, 0.76, 5.9, 7.4, 8.2], "optB88-vdW": [0.62, 0.62, 7.4, 8.6, 9.5], "RPBE": [0.33, 0.33, 10.1, 10.6, 10.9], "bonds_at_the_saddle": "Mo–Cl 3.12 Å, Cl–Si 2.69 Å", "log10_prefactor": 14.1}, {"step": "MoO2Cl2* → MoO2Cl2(g)", "rev-vdW-DF2": [6.17, 6.17, -46.4, -35.1, -27.2], "r²SCAN+rVV10": [6.83, 6.83, -53.4, -40.9, -32.1], "optB88-vdW": [6.05, 6.05, -45.2, -34.1, -26.3], "RPBE": [4.25, 4.25, -26.0, -18.3, -12.8], "log10_prefactor": 19.1}], "SiH4*": [{"step": "SiH4* → SiH3* + H*", "note": "Its lowest proposed path had no saddle. Any further barrier is the height of a pose on that path over the lowest one.", "rev-vdW-DF2": [-2.65, 0.0, 13.0, 13.1, 13.1], "r²SCAN+rVV10": [-3.06, 0.0, 13.0, 13.1, 13.1], "optB88-vdW": [-2.43, 0.0, 13.0, 13.1, 13.1], "RPBE": [-2.51, 0.0, 13.0, 13.1, 13.1], "log10_prefactor": 13.1}, {"step": "SiH4* → SiH4(g)", "rev-vdW-DF2": [0.51, 0.51, 9.4, 10.2, 10.8], "r²SCAN+rVV10": [0.59, 0.59, 8.5, 9.5, 10.1], "optB88-vdW": [0.49, 0.49, 9.6, 10.4, 10.9], "RPBE": [0.01, 0.01, 13.0, 13.1, 13.1], "log10_prefactor": 14.7}]}, "the_precursor_alone": {"about": "One dose and purge of the precursor on the clean face at 400 °C, in rev-vdW-DF2's simulation.", "gases_given_off_less_taken_up_per_nm2": {"MoO2Cl2(g)": -4.8, "MoOCl3(g)": 2.1, "MoCl4(g)": 0.018}, "left_on_each_nm2": {"MoO2Cl*": 3.0, "Mo*": 0.97, "O*": 0.96, "MoO2*": 0.17, "Cl*": 0.071}, "doubt": "For its gases to leave at 400 °C, the model's crowding has to weaken their binding: MoOCl3's by at least 4.7 eV. On a real face they may stay, or react in another way.", "one_of_its_routes": "1/5 Mo(s) + MoO2Cl2(g) → 2/5 MoOCl3(g) + 4/5 MoO2Cl*", "steps": [{"step": "MoO2Cl2(g) → MoO2Cl2*", "values": "as above"}, {"step": "MoO2Cl2* → MoO2Cl* + Cl*, with no saddle by assumption", "values": "as above"}, {"step": "MoO2Cl* → MoOCl* + O*", "times": "1/5", "rev-vdW-DF2": [0.34, 0.93, 3.6, 5.3, 6.6], "r²SCAN+rVV10": [0.4, 1.08, 2.1, 4.1, 5.5], "optB88-vdW": [0.35, 0.89, 4.1, 5.7, 6.9], "RPBE": [0.42, 0.63, 6.8, 8.0, 8.8], "bonds_at_the_saddle": "Mo–O 3.33 Å", "log10_prefactor": 13.5}, {"step": "MoOCl* + 2 Cl* → MoOCl3(g)", "times": "2/5", "note": "No minimum was found for MoOCl3*, whose pieces stand for it.", "rev-vdW-DF2": [7.35, 7.35, -59.2, -45.7, -36.3], "r²SCAN+rVV10": [7.95, 7.95, -65.7, -51.0, -40.8], "optB88-vdW": [7.26, 7.26, -58.3, -45.0, -35.6], "RPBE": [5.57, 5.57, -40.2, -30.0, -22.9], "log10_prefactor": 18.9}, {"step": "Mo(s) + O* → MoO*, as at a kink, with no saddle by assumption", "times": "1/5", "reaction_energy_eV": {"rev-vdW-DF2": 0.01, "r²SCAN+rVV10": 0.02, "optB88-vdW": -0.01, "RPBE": -0.3}}, {"step": "MoO* + Cl* → MoOCl*", "times": "1/5", "rev-vdW-DF2": [-0.07, 0.26, 9.5, 10.0, 10.3], "r²SCAN+rVV10": [-0.07, 0.3, 9.0, 9.6, 10.0], "optB88-vdW": [-0.07, 0.27, 9.4, 9.9, 10.2], "RPBE": [0.01, 0.31, 8.9, 9.5, 9.9], "bonds_at_the_saddle": "Mo–Cl 3.17 Å", "log10_prefactor": 12.3}]}, "by_thermodynamics": {"about": "Each reactant's most favourable overall reaction by itself or with the film, whatever its rate, among the calculated solids and this network's gases, by rev-vdW-DF2's free energy at 300 °C.", "MoO2Cl2": {"reaction": "Mo(s) + MoO2Cl2(g) → MoCl2(s) + MoO2(s)", "electronic energy, and free energy at 200, 300 and 400 °C with each gas at 1 bar, in eV": {"rev-vdW-DF2": [-2.43, -1.24, -1.0, -0.77], "r²SCAN+rVV10": [-2.87, -1.68, -1.44, -1.21], "optB88-vdW": [-2.7, -1.51, -1.27, -1.04], "RPBE": [-0.61, 0.58, 0.81, 1.04]}, "agreement": "The functionals disagree on the sign at 300 °C, where they differ by up to 2.25 eV, or 199% of its mean size."}, "SiH4": {"reaction": "3 Mo(s) + SiH4(g) → Mo3Si(s) + 2 H2(g)", "electronic energy, and free energy at 200, 300 and 400 °C with each gas at 1 bar, in eV": {"rev-vdW-DF2": [-1.44, -1.94, -2.03, -2.13], "r²SCAN+rVV10": [-1.55, -2.05, -2.14, -2.23], "optB88-vdW": [-1.19, -1.69, -1.78, -1.88], "RPBE": [-1.24, -1.74, -1.83, -1.93]}, "agreement": "The functionals agree on the sign at 300 °C, where they differ by up to 0.36 eV, or 19% of its mean size."}}, "decomposition_in_the_gas": {"method": "Single points in Gaussian bases in our DFT code, on PBE0-D3(BJ) structures, for the single steps that a search with the learned potential OrbMol-v2 found likeliest. Saddles have transition-state theory's rates, and bonds that break without one a ceiling, from rejoining at every collision. The rates are for 10 Pa of the vapour in 100 Pa of N2, and are forward ones alone, so less is lost where the products rejoin. Surfaces, chains and routes of several steps aren't counted, and can be far faster. Against 5 measured rates of silanes' and aluminium alkyls' eliminations at high pressure, the rates were off by a mean factor of 18.1 in ωB97M-V, 19.8 in PBE0-D3(BJ) and 86.0 in r²SCAN-D4. As free-energy barriers, in ωB97M-V, 8 differences between them of over 0.2 eV (0.68 on average) were 29% off, and 100% had the right sign. So ωB97M-V missed our pass mark (tenfold, with differences under 50% off and 85% right in sign). No transition metal's rate was checked, nor the slowing at low pressure. These rates aren't in the simulation.", "MoO2Cl2": {"fastest_at_400_°C": "MoO2Cl2 → MoO2Cl + Cl", "log10 of a ceiling on the calculated channels' forward rate per second at 200, 300 and 400 °C": {"ωB97M-V": [-27.8, -20.4, -15.4], "PBE0-D3(BJ)": [-28.8, -21.3, -16.1], "r²SCAN-D4": [-30.6, -22.7, -17.2], "ωB97M(2)": [-29.0, -21.4, -16.2], "CCSD(T)": [-27.8, -20.5, -15.4]}}, "SiH4": {"fastest_at_400_°C": "SiH4 → SiH2 + H2", "doubts": ["This molecule is one of the check's. At 837 °C and high pressure, ωB97M-V's rate for single molecules is 7.4 times too slow."], "log10 of the calculated channels' forward rate per second at 200, 300 and 400 °C": {"ωB97M-V": [-13.9, -9.4, -6.3], "PBE0-D3(BJ)": [-14.8, -10.2, -6.9], "r²SCAN-D4": [-15.2, -10.5, -7.2], "ωB97M(2)": [-14.9, -10.2, -7.0], "CCSD(T)": [-14.4, -9.8, -6.7]}}}}, "simulated_growth": {"about": "Simulated every 25 °C. Growth is the metal's atoms a nm² in the last cycle, and counts from 0.15. It's unlimited, as in chemical vapour deposition, if it's over 30 or if a dose of the precursor by itself still deposits over a quarter as much after 200 to 1,900 s of it, on the shared steps, which lack any traps or routes that this cycle's add. That deposit may then still be changing, by tenfold or more. What one reactant deposits otherwise is named at about that share, and etching is a net loss of the metal. Such rates assume an endless supply of gas. Self-limited growth needn't be saturated, since the cycle may clear the residues that stop a reactant by itself. A window is where growth is self-limited, the metal's share of the deposit is within 9 at.% of the film's, the precursor doesn't go on depositing with its residues, and no foreign solid is named. One is named only if it's favoured at the end of every dose (in unlimited growth, of the precursor's), among the elements and the incomplete set of compounds, nearly all binary, that were calculated. The face also has to hold over one atom a nm² of each of its foreign elements, even if only in whole ligands, so a solid may be favoured within a window too. Of several, the one that gains most for each of its atoms is named, though another may be more stable. All four functionals put every checked deposition from a halide, a carbonyl or RuO4 too far uphill, by about half of its enthalpy's mean size, so a lack of growth, or etching, may be false even where they agree.", "doubt": "MoO2Cl or MoO3 or SiO leaves as fast as its vapour pressure in the model allows at 550 to 650 °C in rev-vdW-DF2; 500 °C in r²SCAN+rVV10; 475 to 650 °C in optB88-vdW; 425 to 550 °C in RPBE. That rate is an upper bound, and the pressure can be several powers of ten off, so any etching, onset or end of growth there is unsure. In rev-vdW-DF2 at 250 to 650 °C the cycles leave over 1.5 units of adsorbed oxide on each nm². Its crowding is from DFT's layers, which from 5 or 6 units a nm² are two storeys of linked oxide, so a real face may go on oxidising. Those curves are unsure among O*, and any oxyhalides keep their footprints. ", "rev-vdW-DF2": {"outcomes": {"50 to 550 °C": "no growth of Mo, with solid SiO2 favoured", "575 to 650 °C": "self-limited growth, with solid SiO2 favoured"}, "°C": [100, 150, 200, 250, 300, 350, 400], "Mo in a cycle": [0, 0, 0, 0.006, 0, 0, 0], "Mo from the precursor alone": [0, 0, 0, -0.016, -0.0056, 0, 0], "still_changing_in_the_last_cycle": "300 and 350 °C", "at_400_°C_where_the_cycles_give_no_growth": {"left_on_each_nm2": {"Si*": 18, "MoO2*": 7.8, "O*": 3.7, "Mo*": 0.97}, "most_limiting_step": "The face is still slowly filling with O, of which the doses remove less than they bring."}}, "r²SCAN+rVV10": {"outcomes": {"50 to 550 °C": "no growth of Mo, with solid SiO2 favoured", "575 to 650 °C": "etching, with solid SiO2 favoured"}, "°C": [100, 150, 200, 250, 300, 350, 400], "Mo in a cycle": [0, 0, 0, 0, 0, 0, -0.0052], "Mo from the precursor alone": [0, 0, 0, -0.011, -0.011, 0, -0.006], "still_changing_in_the_last_cycle": "350 and 400 to 425 °C", "at_400_°C_where_the_cycles_give_no_growth": {"left_on_each_nm2": {"Si*": 18, "MoO2*": 6.7, "O*": 3.9, "Mo*": 0.56}}}, "optB88-vdW": {"outcomes": {"50 to 575 °C": "no growth of Mo, with solid SiO2 favoured", "600 to 650 °C": "self-limited growth, with solid SiO2 favoured"}, "°C": [100, 150, 200, 250, 300, 350, 400], "Mo in a cycle": [0, 0, 0, 0, 0, 0, 0], "Mo from the precursor alone": [0, 0, -0.016, -0.018, 0, 0, 0], "still_changing_in_the_last_cycle": "250 to 275 and 450 °C", "at_400_°C_where_the_cycles_give_no_growth": {"left_on_each_nm2": {"Si*": 18, "MoO2*": 8.0, "O*": 4.8, "Mo*": 1.2}, "most_limiting_step": "The face is still slowly filling with O, of which the doses remove less than they bring."}}, "RPBE": {"outcomes": {"50 to 425 °C": "no growth of Mo, with solid SiO2 favoured", "450 °C": "self-limited growth, with solid SiO2 favoured", "475 to 500 °C": "self-limited growth, with solid MoSi2 favoured", "525 °C": "self-limited growth, with solid Mo5Si3 favoured", "550 to 600 °C": "self-limited growth", "625 to 650 °C": "etching"}, "°C": [100, 150, 200, 250, 300, 350, 400], "Mo in a cycle": [0, 0, 0, 0, 0, 0, 0.015], "Mo from the precursor alone": [0, 0, 0, 0, 0, 0, -0.038], "at_400_°C_where_the_cycles_give_no_growth": {"left_on_each_nm2": {"Si*": 18, "Mo*": 1.9, "O*": 1.8, "MoO2*": 1.5}, "most_limiting_step": "SiO* → SiO(g), in the dose and purge of SiH4. Its barrier on the bare face is 3.64 eV. Made ten times faster both ways, it raises the growth a few cycles later from 0.015 to 0.17, the most of 11 tried that pile up no residue. Over the last 20 of 200 more cycles the mean growth is 0.16 with that haste, and 0.015 without. The gas's vapour pressure may be what limits it."}}, "rev-vdW-DF2, if every adsorbate crowds every other": {"50 to 425 °C": "no growth of Mo, with solid SiO2 favoured", "450 to 575 °C": "no growth of Mo, with solid MoSi2 favoured", "600 to 650 °C": "self-limited growth, with solid MoSi2 favoured"}, "rev-vdW-DF2, if a metal atom can join or leave the film with one halogen, as at a kink": {"50 to 550 °C": "no growth of Mo, with solid SiO2 favoured", "575 to 650 °C": "self-limited growth, with solid SiO2 favoured"}}, "one_simulated_cycle": {"about": "Cycle 16 of rev-vdW-DF2's simulation at 575 °C, on each nm². Only the largest amounts are given.", "doses": [{"dose": "MoO2Cl2", "gases_given_off_less_taken_up": {"MoO2Cl2(g)": -1.1, "MoO2Cl(g)": 0.81, "SiCl2(g)": 0.64, "SiO(g)": 0.15, "MoOCl2(g)": 0.014}, "left_after_its_purge": {"Si*": 16, "MoO2*": 4.5, "O*": 4.3, "Mo*": 2.0, "MoO3*": 1.1, "SiO*": 0.41}}, {"dose": "SiH4", "gases_given_off_less_taken_up": {"H2(g)": 2.2, "SiH4(g)": -1.1, "SiO(g)": 0.32}, "left_after_its_purge": {"Si*": 18, "MoO2*": 4.6, "O*": 4.3, "Mo*": 2.0, "MoO3*": 1.1}}]}, "simulated_window_up_to_400_°C": {"rev-vdW-DF2": "none", "r²SCAN+rVV10": "none", "optB88-vdW": "none", "RPBE": "none", "agreement": "No functional has one.", "rev-vdW-DF2, if every adsorbate crowds every other": "none", "rev-vdW-DF2, if a metal atom can join or leave the film with one halogen, as at a kink": "none"}}